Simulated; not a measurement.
{"formula": "Bi4Ti3O12", "space_group": "Aea2", "property": "point defect", "of": {"defect": "O vacancy", "site": ["O", "8b", 0.0578, 0.1801, 0.4408]}, "method": {"name": "HSE06 supercell at one k-point, with the atoms held where r²SCAN left them after a search in PBEsol, and corrected for its size", "program": "VASP 6.6.1, with our DFT code for the band gap and the permittivities, and pydefect 0.10.1 for the correction", "known_error": "Seven anion vacancies' levels were 0.5 eV from measured ones on average."}, "notes": ["In such a compound of Bi and Ti, HSE06's gap may be too wide as well as too narrow, and the levels' depths err with it.", "The remaining notes are on the crystal's structure and ground state.", "With spin–orbit coupling a gap in r²SCAN is usually too narrow, so it needn't be nearer the real one than the gap without."], "caution": "Some of these results are doubtful; see the notes after them.", "values": {"host_band_gap_eV": 3.88, "stable_charges": [2, 0], "further_charges_may_be_stable": true, "transition_levels": [{"charges": "+2/0", "above_valence_band_eV": 2.96, "below_conduction_band_eV": 0.92}]}, "structure": {"cell": {"a": 5.425, "b": 33.003, "c": 5.478}, "sites": [["Bi", "8b", 0.0006, 0.0662, 0], ["Bi", "8b", 0.023, 0.2114, 0.0219], ["Ti", "4a", 0, 0, 0.4551], ["Ti", "8b", 0.002, 0.3723, 0.9498], ["O", "8b", 0.0578, 0.1801, 0.4408], ["O", "8b", 0.0701, 0.4416, 0.9042], ["O", "8b", 0.2059, 0.3766, 0.6389], ["O", "8b", 0.2272, 0.11, 0.7009], ["O", "8b", 0.2387, 0.2501, 0.7443], ["O", "8b", 0.2454, 0.0092, 0.1687]], "relaxed_in": "r²SCAN", "starting_structure": "a calculated one from the Materials Project"}, "ground_state": {"method": "r²SCAN", "program": "our DFT code", "energy_above_hull_meV_per_atom": 0, "magnetic_order": "none"}, "notes_on_the_results": {"notes": ["By its imaginary polar vibration the perfect crystal would distort at 0 K, and these numbers are for the undistorted form.", "Charges from +2 to 0 were calculated, in a supercell of 152 atoms whose images lie 11.0 Å apart. There, at one mean-value k-point, away from Γ, VASP relaxed seven defect structures with PBEsol, and then, with r²SCAN, the best at each charge that the defect held. A relaxation stops, often at its first step in the second functional, once it is predicted to gain under 4 meV more in the first or 8 meV in the second, and that gain is counted. One that runs out of steps may have up to 50 meV left. The size correction (after Kumagai and Oba) uses a static permittivity taken as 49 to 120 by axis. In our DFT code's perturbation theory with r²SCAN a polar vibration is imaginary, at 54i cm⁻¹, so the crystal has no static permittivity of its own, and that vibration is taken as real and very soft. Of three sites it is on the one that is lowest at a charge of +2, by 0.11 and 0.24 eV in PBEsol. Its other charges were started only there, and on another site its levels may differ. Of the six sites that O has, only three were calculated.", "VASP then ran HSE06 on four of the defect's structures and on the perfect cell, with the atoms held. Those are the states that were stable in r²SCAN or might become so, and the hybrid hasn't tested any other charge. The valence-band top is the perfect cell's highest level, moved by r²SCAN's step from its k-point to the true top, and the gap of 3.9 eV is HSE06's by our DFT code. These values leave out spin–orbit coupling, which narrows the ground state's gap by 0.19 eV.", "As the Fermi level rises through the gap, the defect's charge goes from +2 to 0. (+2/0) lies 2.96 eV above the valence-band top and 0.92 eV below the conduction-band bottom. It takes more than one electron at once (negative U), and there the charge +1 lies 0.19 eV higher. No negative state was found to be stable in the gap.", "Counting from the valence-band top, the study from r²SCAN's energies, in the same gap, has (+2/0) at 2.99 eV.", "At a charge of +2, its nearest Ti (at first 1.76 Å away) moves about 0.4 Å outwards. At a charge of 0, its nearest Ti (at first 1.76 Å away) moves about 0.2 Å outwards.", "At a charge of +2, HSE06 leaves a force of 0.8 eV/Å, net of any in the perfect cell, on an atom, so that state might gain up to some tenths of an eV by relaxing.", "No run was made at a negative charge, since the search stops where PBEsol shows no level of the defect's own for more electrons, so such a state isn't ruled out.", "The remaining notes are on the crystal's structure and ground state.", "The ground state's band edges weren't searched for again with spin–orbit coupling, so its gap with that may be too wide.", "Without spin–orbit coupling, a wide gap in r²SCAN of an oxide of Bi is typically within about 10% of the measured edge of absorption."]}, "run_times": {"this_property": ["Our DFT code, r²SCAN single point (38 atoms, 36 k-points): 40 s on 4 vCPUs (Intel Xeon).", "Our DFT code, HSE06 single point with band energies (38 atoms, 36 k-points, bands at 3 k-points): 3.5 min on 32 vCPUs (Intel Xeon).", "Our DFT code, r²SCAN single point with band energies (38 atoms, 60 k-points, bands at 4 k-points): 37 s on 16 vCPUs (Intel Xeon).", "Our DFT code, r²SCAN DFPT Γ-point phonons, permittivity and Born charges with their ground state (38 atoms, 30 k-points, further k-points of its own for the field's response): 5.8 min on 16 vCPUs (AMD EPYC).", "pydefect, finite-size charge corrections, 14 runs: 2 to 12 s each on 4 vCPUs, summing to 50 s.", "Its runs, timed or not, include those on the perfect crystal, and the semilocal search for the defect's structures."]}}